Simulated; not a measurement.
{"material": "KNbO₃/PbHfO₃ on SrHf₀.₅Ti₀.₅O₃(001)", "family": "junctions of perovskite oxides", "design": {"substrate": "SrHf0.5Ti0.5O3", "face": "001", "first": "KNbO3", "second": "PbHfO3"}, "junction": "KNbO₃/PbHfO₃ on SrHf₀.₅Ti₀.₅O₃(001)", "structure": "perovskite", "substrate": "SrHf₀.₅Ti₀.₅O₃", "face": "(001)", "method": {"program": "dft", "version": "0.2.0 for most permittivities and relaxations of superlattices", "settings": "PAW at 520 eV. Each layer is relaxed in r²SCAN as a strained bulk crystal. Its band edges are those of a dielectric-dependent hybrid, which is PBE0 with its share of exact exchange set once to the inverse of the layer's electronic permittivity in r²SCAN. r²SCAN adds the shifts from a finer k-mesh and from spin–orbit coupling. The potentials at the atoms of an r²SCAN superlattice line up the two layers, whose middles are held while the interfaces relax, and the barriers are the mean of its two interfaces'."}, "check_against_measurements": {"summary": "The barrier for holes was compared with five measured junctions (Schafranek et al., 2011; Treske et al., 2015; Baniecki et al., 2017; Kim et al., 2019; Hoffmann et al., 2026), which are too few for a verdict. Two of the five are photoemission values that their authors think 0.3 and 0.4 eV too small, and two more junctions were left out since laboratories disagree. Its mean error was 0.58 eV in a value, more than the measured values' mean size of 0.34 eV, and 0.43 eV in a change between two junctions, which beats predicting no change (0.73 eV) only through one of the five. Two barriers calculated as 1.1 eV were measured as 0.16 and 0.30 eV, and one calculated as −0.54 eV as 0.15 eV. HSE06, which hadn't been chosen beforehand, did better on the same five, with 0.37 eV in a value and 0.16 eV in a change. The barrier for electrons did worse than predicting no change, with a mean error of 1.2 eV on six junctions, whose values were derived from valence offsets and gaps, or from tunnelling fits that their authors call underestimates (Kim et al., 2017 and 2019; Cho et al., 2021). Alloys and the gaps are unchecked.", "properties": {"barrier for holes": {"bar": "missed, with too few cases, an error in a change of 0.43 eV, against a bar of 0.35 and 0.73 for predicting no change, and an error in a value of 0.58 eV, against a bar of 0.17", "least_change_taken_as_resolved": "0.75 eV"}}, "failed": {"barrier for electrons": "an error in a change of 0.83 eV, against a bar of 0.13 and 0.27 for predicting no change"}}, "warnings": "An alloy is one small ordered cell, the interfaces are undoped, and the atoms don't vibrate. Whether a layer could be grown, or would relax its strain, separate or take another structure, is untested. Each bulk layer keeps a centre of inversion, so a ferroelectric is calculated unpolarised. The superlattice's free planes can polarise. In five junctions with a titanate, barring their moves in the plane changed the r²SCAN line-up by up to 0.05 eV. Relaxed in the DFT code's r²SCAN, eleven alloys' lattice constants lay from 0.1% below to 0.8% above the interpolated ones, so an alloy's strains can be out by that much. Two B cations in equal amounts are in rock-salt order, whose gap may be far from a random alloy's. The layers share an AO plane at one interface and a BO₂ plane at the other, and the barriers are the mean of the two. Those planes leave no charge even where the cations' valences differ, so any electron gas is left out.", "definitions": "The barrier for electrons is the second layer's conduction edge less the first's, and that for holes is the first's valence edge less the second's. Of the four methods, the last is the result, and the only one that the check against measurements speaks of. The substrate only sets the lattice in the plane. Strain is positive under tension, against a lattice that in an alloy is interpolated linearly between calculated ones.", "barriers_from_the_first_layer_into_the_second_eV": {"r²SCAN": {"electrons": 1.261, "holes": -0.495}, "HSE06": {"electrons": 1.197, "holes": -0.774}, "dielectric-dependent hybrid": {"electrons": 1.167, "holes": -0.705}, "that hybrid with spin–orbit coupling": {"electrons": 0.863, "holes": -0.695}}, "calculated_alignment": "staggered (type II)", "layers": [{"material": "KNbO₃", "is_an_ordered_model_of_an_alloy": false, "strains_along_the_cell_vectors_in_the_plane_percent": [0.0, 0.0], "principal_strains_in_the_plane_percent": [0.0, 0.0], "strain_along_the_growth_percent": 0.0, "mean_bonds_A": {"Nb–O": 1.998}, "mean_B_O_B_angles_degrees": {"in the plane": 180.0, "across the plane": 180.0}, "electronic_permittivity_r2scan": 5.73, "share_of_exact_exchange": 0.174, "orbitals_of_the_edges_r2scan": {"valence": {"O 2p": 1.0}, "conduction": {"Nb 4d": 1.0}}, "gap_eV": {"r²SCAN": 1.947, "HSE06": 2.828, "dielectric-dependent hybrid": 2.934, "that hybrid with spin–orbit coupling": 2.889}, "structure_before_relaxing_A": {"symbols": ["O", "O", "O", "O", "O", "O", "O", "O", "O", "O", "O", "O", "Nb", "Nb", "Nb", "Nb", "K", "K", "K", "K"], "cell": [[5.652, 0.0, 0.0], [0.0, 5.652, 0.0], [0.0, 0.0, 7.992]], "positions": [[1.2717, 1.5543, -0.199828], [4.0977, 1.2717, 0.199828], [1.5543, 4.3803, -0.199828], [4.3803, 4.0977, 0.199828], [0.28256, 0.0, 1.998], [2.54344, 2.826, 1.998], [1.2717, 1.5543, 4.195828], [4.0977, 1.2717, 3.796172], [1.5543, 4.3803, 4.195828], [4.3803, 4.0977, 3.796172], [-0.28256, 0.0, 5.994], [3.10856, 2.826, 5.994], [0.0, 0.0, 0.0], [2.826, 2.826, 0.0], [0.0, 0.0, 3.996], [2.826, 2.826, 3.996], [2.826, 0.0, 1.998], [0.0, 2.826, 1.998], [2.826, 0.0, 5.994], [0.0, 2.826, 5.994]]}, "structure_after_relaxing_A": {"symbols": ["O", "O", "O", "O", "O", "O", "O", "O", "O", "O", "O", "O", "Nb", "Nb", "Nb", "Nb", "K", "K", "K", "K"], "cell": [[5.652, 0.0, 0.0], [0.0, 5.652, 0.0], [0.0, 0.0, 7.992261]], "positions": [[1.413109, 1.412932, 7.992041], [4.239109, 1.413068, 0.00022], [1.412891, 4.238932, 7.992041], [4.238891, 4.239068, 0.00022], [-0.000508, -0.000347, 1.998065], [2.826508, 2.825653, 1.998065], [1.413109, 1.412932, 3.99635], [4.239109, 1.413068, 3.99591], [1.412891, 4.238932, 3.99635], [4.238891, 4.239068, 3.99591], [5.652508, 0.000347, 5.994196], [2.825492, 2.826347, 5.994196], [0.0, -0.0, 0.0], [2.826, 2.826, 0.0], [0.0, -0.0, 3.99613], [2.826, 2.826, 3.99613], [2.825328, -0.000307, 1.998065], [0.000672, 2.825693, 1.998065], [2.826672, 0.000307, 5.994196], [-0.000672, 2.826307, 5.994196]]}}, {"material": "PbHfO₃", "is_an_ordered_model_of_an_alloy": false, "strains_along_the_cell_vectors_in_the_plane_percent": [-2.79, -2.79], "principal_strains_in_the_plane_percent": [-2.79, -2.79], "strain_along_the_growth_percent": 2.72, "mean_bonds_A": {"Hf–O": 2.073}, "mean_B_O_B_angles_degrees": {"in the plane": 154.3, "across the plane": 170.1}, "electronic_permittivity_r2scan": 5.85, "share_of_exact_exchange": 0.171, "orbitals_of_the_edges_r2scan": {"valence": {"O 2p": 0.754, "Pb 6s": 0.239}, "conduction": {"O 2s": 0.148, "O 2p": 0.049, "Hf 5s": 0.01, "Hf 5d": 0.044, "Pb 6p": 0.746}}, "gap_eV": {"r²SCAN": 2.713, "HSE06": 3.251, "dielectric-dependent hybrid": 3.396, "that hybrid with spin–orbit coupling": 3.058}, "structure_before_relaxing_A": {"symbols": ["O", "O", "O", "O", "O", "O", "O", "O", "O", "O", "O", "O", "Hf", "Hf", "Hf", "Hf", "Pb", "Pb", "Pb", "Pb"], "cell": [[5.652, 0.0, 0.0], [0.0, 5.652, 0.0], [0.0, 0.0, 8.362598]], "positions": [[1.2717, 1.5543, -0.209071], [4.0977, 1.2717, 0.209071], [1.5543, 4.3803, -0.209071], [4.3803, 4.0977, 0.209071], [0.282592, 0.0, 2.090649], [2.543408, 2.826, 2.090649], [1.5543, 1.2717, 4.39037], [4.3803, 1.5543, 3.972228], [1.2717, 4.0977, 4.39037], [4.0977, 4.3803, 3.972228], [-0.282592, 0.0, 6.271948], [3.108592, 2.826, 6.271948], [0.0, 0.0, 0.0], [2.826, 2.826, 0.0], [0.0, 0.0, 4.181299], [2.826, 2.826, 4.181299], [2.826, 0.0, 2.090649], [0.0, 2.826, 2.090649], [2.826, 0.0, 6.271948], [0.0, 2.826, 6.271948]]}, "structure_after_relaxing_A": {"symbols": ["O", "O", "O", "O", "O", "O", "O", "O", "O", "O", "O", "O", "Hf", "Hf", "Hf", "Hf", "Pb", "Pb", "Pb", "Pb"], "cell": [[5.652, 0.0, 0.0], [0.0, 5.652, 0.0], [0.0, -0.048268, 8.445761]], "positions": [[1.097988, 1.679221, 8.350211], [3.923988, 1.098511, 0.09555], [1.728012, 4.505221, 8.350211], [4.554012, 3.924511, 0.09555], [0.181957, -0.012067, 2.11144], [2.644043, 2.813933, 2.11144], [1.728012, 1.074377, 4.31843], [4.554012, 1.703355, 4.127331], [1.097988, 3.900377, 4.31843], [3.923988, 4.529355, 4.127331], [5.470043, -0.036201, 6.33432], [3.007957, 2.789799, 6.33432], [0.0, 0.0, -0.0], [2.826, 2.826, -0.0], [0.0, -0.024134, 4.22288], [2.826, 2.801866, 4.22288], [2.769436, -0.012067, 2.11144], [0.056564, 2.813933, 2.11144], [2.882564, -0.036201, 6.33432], [-0.056564, 2.789799, 6.33432]]}}], "superlattice": {"thicknesses_A": {"KNbO₃": 22.0, "PbHfO₃": 27.4}, "atoms_held": [1, 3, 6, 8, 11, 14, 17, 20, 23, 26, 29, 31, 34, 36, 39, 42, 45, 48, 51, 53, 56, 59, 63, 66, 70, 73, 76, 79, 82, 85, 89, 92, 95, 98, 102, 105, 108, 111, 115, 118], "structure_before_relaxing_A": {"symbols": ["O", "O", "O", "O", "O", "O", "O", "O", "O", "O", "O", "O", "O", "O", "O", "O", "O", "O", "O", "O", "O", "O", "O", "O", "O", "O", "O", "O", "O", "O", "O", "O", "O", "Nb", "Nb", "Nb", "Nb", "Nb", "Nb", "Nb", "Nb", "Nb", "Nb", "Nb", "K", "K", "K", "K", "K", "K", "K", "K", "K", "K", "K", "O", "O", "O", "O", "O", "O", "O", "O", "O", "O", "O", "O", "O", "O", "O", "O", "O", "O", "O", "O", "O", "O", "O", "O", "O", "O", "O", "O", "O", "O", "O", "O", "O", "O", "O", "O", "O", "O", "O", "Hf", "Hf", "Hf", "Hf", "Hf", "Hf", "Hf", "Hf", "Hf", "Hf", "Hf", "Hf", "Hf", "Pb", "Pb", "Pb", "Pb", "Pb", "Pb", "Pb", "Pb", "Pb", "Pb", "Pb", "Pb", "Pb"], "cell": [[5.652, 0.0, 0.0], [0.0, 5.652, 0.0], [0.0, -0.156871, 49.427441]], "positions": [[1.413109, 1.256061, 49.427221], [1.413109, 1.412932, 7.992041], [1.413109, 1.412932, 15.984302], [4.239109, 1.413068, 7.992481], [4.239109, 1.413068, 15.984742], [1.412891, 4.082061, 49.427221], [1.412891, 4.238932, 7.992041], [1.412891, 4.238932, 15.984302], [4.238891, 4.239068, 7.992481], [4.238891, 4.239068, 15.984742], [5.651492, -0.000347, 1.998065], [5.651492, -0.000347, 9.990326], [5.651492, -0.000347, 17.982587], [2.826508, 2.825653, 1.998065], [2.826508, 2.825653, 9.990326], [2.826508, 2.825653, 17.982587], [1.413109, 1.412932, 3.99635], [1.413109, 1.412932, 11.988611], [1.413109, 1.412932, 19.980872], [4.239109, 1.413068, 3.99591], [4.239109, 1.413068, 11.988171], [4.239109, 1.413068, 19.980432], [1.412891, 4.238932, 3.99635], [1.412891, 4.238932, 11.988611], [1.412891, 4.238932, 19.980872], [4.238891, 4.239068, 3.99591], [4.238891, 4.239068, 11.988171], [4.238891, 4.239068, 19.980432], [0.000508, 0.000347, 5.994196], [0.000508, 0.000347, 13.986457], [2.825492, 2.826347, 5.994196], [2.825492, 2.826347, 13.986457], [2.825492, 2.826347, 21.978718], [-0.0, -0.0, 0.0], [-0.0, -0.0, 7.992261], [-0.0, -0.0, 15.984522], [2.826, 2.826, 7.992261], [2.826, 2.826, 15.984522], [-0.0, -0.0, 3.99613], [-0.0, -0.0, 11.988391], [-0.0, -0.0, 19.980652], [2.826, 2.826, 3.99613], [2.826, 2.826, 11.988391], [2.826, 2.826, 19.980652], [2.825328, -0.000307, 1.998065], [2.825328, -0.000307, 9.990326], [2.825328, -0.000307, 17.982587], [0.000672, 2.825693, 1.998065], [0.000672, 2.825693, 9.990326], [0.000672, 2.825693, 17.982587], [2.826672, 0.000307, 5.994196], [2.826672, 0.000307, 13.986457], [5.651328, 2.826307, 5.994196], [5.651328, 2.826307, 13.986457], [5.651328, 2.826307, 21.978718], [1.097988, 1.715422, 23.994608], [1.097988, 1.667154, 32.440369], [1.097988, 1.618886, 40.88613], [3.923988, 1.086444, 24.185708], [3.923988, 1.038176, 32.631469], [3.923988, 0.989908, 41.07723], [3.923988, 1.098511, 0.09555], [1.728012, 4.541422, 23.994608], [1.728012, 4.493154, 32.440369], [1.728012, 4.444886, 40.88613], [4.554012, 3.912444, 24.185708], [4.554012, 3.864176, 32.631469], [4.554012, 3.815908, 41.07723], [4.554012, 3.924511, 0.09555], [0.181957, -0.024134, 26.201598], [0.181957, -0.072402, 34.647359], [0.181957, -0.12067, 43.09312], [2.644043, 2.801866, 26.201598], [2.644043, 2.753598, 34.647359], [2.644043, 2.70533, 43.09312], [1.728012, 1.06231, 28.408588], [1.728012, 1.014042, 36.854349], [1.728012, 0.965774, 45.30011], [4.554012, 1.691288, 28.217489], [4.554012, 1.64302, 36.66325], [4.554012, 1.594752, 45.109011], [1.097988, 3.88831, 28.408588], [1.097988, 3.840042, 36.854349], [1.097988, 3.791774, 45.30011], [3.923988, 4.517288, 28.217489], [3.923988, 4.46902, 36.66325], [3.923988, 4.420752, 45.109011], [5.470043, -0.0, 21.978717], [5.470043, -0.048268, 30.424478], [5.470043, -0.096536, 38.870239], [5.470043, -0.144804, 47.316], [3.007957, 2.777732, 30.424478], [3.007957, 2.729464, 38.870239], [3.007957, 2.681196, 47.316], [-0.0, -0.012067, 24.090158], [-0.0, -0.060335, 32.535919], [-0.0, -0.108603, 40.98168], [2.826, 2.813933, 24.090158], [2.826, 2.765665, 32.535919], [2.826, 2.717397, 40.98168], [2.826, 2.826, 0.0], [-0.0, -0.036201, 28.313038], [-0.0, -0.084469, 36.758799], [-0.0, -0.132737, 45.20456], [2.826, 2.789799, 28.313038], [2.826, 2.741531, 36.758799], [2.826, 2.693263, 45.20456], [2.769436, -0.024134, 26.201598], [2.769436, -0.072402, 34.647359], [2.769436, -0.12067, 43.09312], [0.056564, 2.801866, 26.201598], [0.056564, 2.753598, 34.647359], [0.056564, 2.70533, 43.09312], [2.882564, -0.0, 21.978717], [2.882564, -0.048268, 30.424478], [2.882564, -0.096536, 38.870239], [2.882564, -0.144804, 47.316], [5.595436, 2.777732, 30.424478], [5.595436, 2.729464, 38.870239], [5.595436, 2.681196, 47.316]]}, "structure_after_relaxing_A": {"symbols": ["O", "O", "O", "O", "O", "O", "O", "O", "O", "O", "O", "O", "O", "O", "O", "O", "O", "O", "O", "O", "O", "O", "O", "O", "O", "O", "O", "O", "O", "O", "O", "O", "O", "Nb", "Nb", "Nb", "Nb", "Nb", "Nb", "Nb", "Nb", "Nb", "Nb", "Nb", "K", "K", "K", "K", "K", "K", "K", "K", "K", "K", "K", "O", "O", "O", "O", "O", "O", "O", "O", "O", "O", "O", "O", "O", "O", "O", "O", "O", "O", "O", "O", "O", "O", "O", "O", "O", "O", "O", "O", "O", "O", "O", "O", "O", "O", "O", "O", "O", "O", "O", "Hf", "Hf", "Hf", "Hf", "Hf", "Hf", "Hf", "Hf", "Hf", "Hf", "Hf", "Hf", "Hf", "Pb", "Pb", "Pb", "Pb", "Pb", "Pb", "Pb", "Pb", "Pb", "Pb", "Pb", "Pb", "Pb"], "cell": [[5.652, 0.0, 0.0], [0.0, 5.652, 0.0], [0.0, -0.156871, 49.427441]], "positions": [[1.300779, 1.304085, 49.230862], [1.413109, 1.412932, 7.992041], [1.452166, 1.409228, 15.984534], [4.239109, 1.413068, 7.992481], [4.280317, 1.411316, 15.98955], [1.474106, 4.20527, 49.290461], [1.412891, 4.238932, 7.992041], [1.452929, 4.238992, 15.980002], [4.238891, 4.239068, 7.992481], [4.279736, 4.235458, 15.984722], [5.685507, 0.017411, 1.96651], [5.651492, -0.000347, 9.990326], [5.66484, -0.013644, 17.984129], [2.805397, 2.786867, 2.038737], [2.826508, 2.825653, 9.990326], [2.821907, 2.828368, 17.978673], [1.414832, 1.372212, 4.015497], [1.413109, 1.412932, 11.988611], [1.394545, 1.40189, 19.986168], [4.25322, 1.376957, 3.996223], [4.239109, 1.413068, 11.988171], [4.215343, 1.407447, 19.942361], [1.409836, 4.209784, 4.000002], [1.412891, 4.238932, 11.988611], [1.3835, 4.226101, 20.003224], [4.244655, 4.213825, 3.982941], [4.238891, 4.239068, 11.988171], [4.200447, 4.24699, 19.976513], [-0.001992, -0.014088, 5.992234], [0.000508, 0.000347, 13.986457], [2.832053, 2.813219, 6.005565], [2.825492, 2.826347, 13.986457], [2.857857, 2.755813, 21.959882], [0.003817, 0.006773, 0.020512], [0.0, 0.0, 7.992261], [-0.110334, -0.002442, 15.983983], [2.826, 2.826, 7.992261], [2.713487, 2.824982, 15.986966], [0.007704, 0.121763, 4.024011], [0.0, 0.0, 11.988391], [0.126131, 0.001824, 19.982731], [2.828639, 2.951288, 3.975892], [2.826, 2.826, 11.988391], [2.948897, 2.829325, 19.98595], [2.836461, 0.027115, 1.99097], [2.825328, -0.000307, 9.990326], [2.831765, -0.000655, 17.973508], [0.005574, 2.857053, 1.995216], [0.000672, 2.825693, 9.990326], [0.00401, 2.82397, 17.976967], [2.829382, 0.026895, 6.007555], [2.826672, 0.000307, 13.986457], [5.653048, 2.85511, 6.00713], [5.651328, 2.826307, 13.986457], [5.710334, 2.838415, 22.003971], [1.146105, 1.692377, 24.180982], [1.097988, 1.667154, 32.440369], [1.095274, 1.616793, 40.858167], [3.957399, 1.1062, 24.091291], [3.923988, 1.038176, 32.631469], [3.913797, 0.980438, 41.049754], [4.186558, 1.286444, -0.118648], [1.752327, 4.553774, 23.925], [1.728012, 4.493154, 32.440369], [1.71894, 4.437122, 40.919996], [4.531551, 3.960047, 24.195385], [4.554012, 3.864176, 32.631469], [4.545388, 3.81946, 41.085878], [4.374722, 4.176246, -0.03314], [0.177872, -0.154272, 26.207331], [0.181957, -0.072402, 34.647359], [0.166384, -0.025947, 43.094494], [2.677449, 2.954454, 26.206195], [2.644043, 2.753598, 34.647359], [2.661499, 2.607154, 43.086846], [1.730065, 1.06733, 28.343975], [1.728012, 1.014042, 36.854349], [1.754474, 0.941809, 45.329966], [4.5472, 1.685797, 28.201149], [4.554012, 1.64302, 36.66325], [4.575426, 1.606299, 45.179258], [1.105653, 3.89646, 28.460684], [1.097988, 3.840042, 36.854349], [1.078649, 3.762648, 45.228206], [3.912857, 4.536097, 28.261693], [3.923988, 4.46902, 36.66325], [3.920463, 4.428019, 45.088816], [5.541493, 0.010831, 21.957303], [5.481078, -0.007386, 30.426024], [5.470043, -0.096536, 38.870239], [5.533341, -0.256475, 47.3052], [2.999471, 2.740882, 30.425217], [3.007957, 2.729464, 38.870239], [2.955442, 2.785046, 47.278138], [0.04018, -0.008271, 24.103308], [0.0, -0.060335, 32.535919], [-0.003609, -0.109505, 40.981947], [2.840984, 2.829153, 24.101059], [2.826, 2.765665, 32.535919], [2.824579, 2.714873, 40.976569], [2.830841, 2.83039, -0.040406], [0.002228, -0.034643, 28.317965], [0.0, -0.084469, 36.758799], [0.00856, -0.133201, 45.216826], [2.830004, 2.794295, 28.316857], [2.826, 2.741531, 36.758799], [2.830871, 2.690132, 45.195676], [2.788686, -0.076015, 26.233344], [2.769436, -0.072402, 34.647359], [2.77162, -0.087138, 43.075439], [0.061889, 2.855123, 26.168597], [0.056564, 2.753598, 34.647359], [0.053858, 2.662985, 43.098187], [2.973, 0.054643, 22.110004], [2.877787, -0.028539, 30.419884], [2.882564, -0.096536, 38.870239], [2.887996, -0.184366, 47.307226], [5.599189, 2.763539, 30.430733], [5.595436, 2.729464, 38.870239], [5.619756, 2.745328, 47.29778]]}}, "run_times": ["r²SCAN relaxation of a strained layer in the DFT code, 4 runs (20 atoms): 26 to 81 s each on 16 vCPUs (AMD EPYC, Intel Xeon).", "r²SCAN bands and permittivity of a strained layer in the DFT code, 2 runs (20 atoms): 78 to 190 s each on 16 vCPUs (Intel Xeon).", "r²SCAN, HSE06, dielectric-dependent hybrid and spin–orbit levels of a strained layer in the DFT code, 2 runs (20 atoms): 92 to 213 s each on 16 vCPUs (AMD EPYC).", "r²SCAN relaxation of the superlattice (120 atoms): 314 s on 16 vCPUs (AMD EPYC)."]}